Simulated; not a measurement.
{"formula": "Hg3BeTe4", "space_group": "P-43m", "property": "spin–orbit splittings at the band edges", "method": {"name": "r²SCAN with spin–orbit coupling", "program": "dft", "known_error": "In our tests on 11 semiconductors with no atom heavier than tellurium, r²SCAN's split-off energies were typically 5% under the measured ones (in Carrier and Wei, arXiv:cond-mat/0403409), while its gaps are usually too narrow, and its spin splittings have had only one test against measurement (Sakano et al., arXiv:1205.3005)."}, "notes": ["The bands, and so the gap, were made self-consistent with spin–orbit coupling, with no atom moved.", "The remaining notes are on the crystal's structure and ground state.", "The ground state's two gaps alone don't show whether spin–orbit coupling has inverted the bands.", "Without spin–orbit coupling, a narrow gap in r²SCAN+rVV10 of a compound of Sb, Te, Hg or Tl can be too wide as well as too narrow.", "With spin–orbit coupling a gap in r²SCAN+rVV10 is usually too narrow, unless the bands are inverted, so it needn't be nearer the real one than the gap without."], "caution": "Some of these results are doubtful; see the notes after them.", "values": {"r²SCAN_gap_without_the_coupling_eV": 0.54, "r²SCAN_gap_with_the_coupling_eV": 0.29, "valence_top_at": "Γ", "conduction_bottom_at": "Γ", "valence_split_off_energy_eV": 0.79, "valence_spin_splitting_meV": 0, "conduction_spin_splitting_meV": 0, "conduction_spin_splitting_coefficient_α_eV_Å": "under 0.05"}, "structure": {"cell": {"a": 6.295}, "sites": [["Hg", "3c", 0, 0.5, 0.5], ["Be", "1a", 0, 0, 0], ["Te", "4e", 0.227, 0.227, 0.227]], "relaxed_in": "r²SCAN+rVV10", "starting_structure": "a calculated one, made by putting other elements into a structure from the Materials Project or the Crystallography Open Database and relaxing it with the learned potential PET-OMat"}, "ground_state": {"method": "r²SCAN+rVV10", "program": "dft", "energy_above_hull_meV_per_atom": 28, "magnetic_order": "none"}, "notes_on_the_results": {"notes": ["In so narrow a gap the coupling may have inverted the bands, which this calculation doesn't check.", "Without the coupling, the valence edge at Γ is a threefold level. With it, the edge there is fourfold, counting spins, and a twofold level lies 792 meV lower, which is the split-off energy.", "Without the coupling, the conduction edge isn't a threefold level that lies clear of the other bands, so it gets no split-off energy.", "Spins at the valence edge: the band's two branches lie within 1 meV of each other. At Γ the level is fourfold, or nearly, so no one linear coefficient describes it.", "Spins at the conduction edge: the band's two branches lie within 1 meV of each other. Near Γ they have no splitting that is linear in k, or one with a coefficient under 0.05 eV Å."]}, "run_times": {"this_property": ["r²SCAN single point, 2 runs (8 atoms): 8 s (54 k-points) and 9 s (256 k-points) on 4 vCPUs (AMD EPYC).", "r²SCAN single point with band energies, 2 runs (8 atoms, 5×5×5 k-mesh): 8 s (bands at 2 k-points) and 12 s (bands at 36 k-points) on 4 vCPUs (AMD EPYC).", "r²SCAN+SOC single point with band energies (8 atoms, 54 k-points, with a search for the band edges over many further k-points): 22 s on 16 vCPUs (AMD EPYC).", "Together these used 8.3 vCPU-minutes."]}}